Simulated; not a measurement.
{"formula": "NiPd", "space_group": "P4/mmm", "property": "band gap", "method": {"name": "HSE06, without phonons or spin–orbit coupling", "program": "dft", "known_error": "In our tests HSE06 closed several narrow gaps, of up to 0.3 eV, and an optical one of 0.75 eV. A zero can also be false where the real crystal has a lower symmetry."}, "notes": ["The remaining notes are on the crystal's structure and ground state.", "r²SCAN can give a metal moments that are too large, or that the real one lacks, and can choose the wrong order."], "structure": {"cell": {"a": 2.69, "c": 3.565}, "sites": [["Ni", "1a", 0, 0, 0], ["Pd", "1d", 0.5, 0.5, 0.5]], "relaxed_in": "r²SCAN", "starting_structure": "a calculated one from the Alexandria database"}, "values": {"band_gap_eV": 0.0}, "ground_state": {"method": "r²SCAN", "program": "dft", "energy_above_hull_meV_per_atom": 50, "band_gap_eV": 0.0, "magnetic_order": "ferromagnetic"}, "notes_on_the_results": {"notes": ["Neither spin has a gap at the Fermi level in HSE06."]}, "run_times": {"this_property": ["HSE06 single point with band energies (2 atoms, 500 k-points, bands at 10 k-points, spin-polarised): 94 s on 16 vCPUs (AMD EPYC).", "HSE06 single point (2 atoms, 500 k-points, spin-polarised): 17 s on 16 vCPUs (AMD EPYC).", "Together these used 30 vCPU-minutes."]}}